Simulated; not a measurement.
{"formula": "Ba2Pd6SnSb", "space_group": "C2/m", "property": "optical response and colour of a metal", "method": {"name": "r²SCAN", "program": "dft", "known_error": "In our tests on 21 metals, its reflectance near 633 nm missed the measured one by 4 percentage points in the median, but by 19 to 28 in copper, TiN and AuAl₂, and in an earlier test by 38 in VN."}, "notes": ["The spectrum is that of independent particles, without local fields or spin–orbit coupling. The free electrons' damping isn't calculated, but taken as 0.1 eV. The transitions between bands are smeared by 0.1 eV, and their lifetimes, which would smooth peaks and dips, are left out.", "A reflectance is a flat surface's at normal incidence, and the colour is that of its mirror reflection in daylight. They and ε are means over polarisations. The film is free-standing and has that mean ε, and the sunlight is AM1.5G. The sphere is far smaller than the wavelength, and a value for a range is a mean over photon energy.", "The lowest plasmon is taken as the first energy at which ε₁ rises through zero with an ε₂ under 2, or under 5 if that zero is sharp. The strongest peak of energy loss can lie far higher. Over 8 eV ε₁ often grazes zero, so the plasmon can be many eV wide, and another zero could have counted. Its energy hasn't been tested against measurement."], "structure": {"cell": {"a": 12.924, "b": 5.769, "c": 8.765, "beta": 132.64}, "sites": [["Ba", "4i", 0.2496, 0, 0.7912], ["Pd", "4i", 0.2488, 0, 0.388], ["Pd", "8j", 0.0261, 0.2473, 0.2772], ["Sn", "2a", 0, 0, 0], ["Sb", "2d", 0, 0.5, 0.5]], "relaxed_in": "r²SCAN", "starting_structure": "a calculated one from the Alexandria database"}, "values": {"unscreened_plasma_energy_of_free_electrons_eV": 2.72, "least_unscreened_plasma_energy_over_polarisations_eV": 2.2, "polarisation_of_plasmon_and_onset": "in the direction in which the crystal conducts best", "lowest_plasmon_eV": 10.0, "interband_onset_eV": null, "reflectance_percent": {"450 nm": 54, "550 nm": 49, "633 nm": 51, "650 nm": 51}, "permittivity_at_633_nm": {"ε1": 0.55, "ε2": 17}, "interband_ε2": {"0.5 eV": 45, "0.75 eV": 30, "1 eV": 19, "1.25 eV": 18, "1.5 eV": 19, "2 eV": 17, "3 eV": 8.9, "5 eV": 4.4}, "colour_CIELAB": {"L*": 76, "a*": 2, "b*": -3, "C*": 4}, "sunlight_absorbed_by_an_opaque_piece_percent": 48, "daylight_through_a_10_nm_film_percent": 29, "width_of_hyperbolic_range_eV": 0.0, "absorption_of_a_small_sphere_in_water_um2_per_um3": {"400 to 700 nm": 20, "700 to 1350 nm": 6.8}, "mean_interband_ε2_from_800_to_2500_nm": 24}, "ground_state": {"method": "r²SCAN", "program": "dft", "energy_above_hull_meV_per_atom": 39, "magnetic_order": "none"}, "notes_on_the_results": {"notes": ["The free electrons' plasma energy is 2.72 eV (3.0 at 21° from a, 2.9 along b and 2.2 at 63° from c). The plasmon is given for light polarised in the direction in which the crystal conducts best. That polarisation's ε₁ first rises through zero at 0.99 eV, but with an ε₂ of 25 that is too damped to count as a plasmon. The lowest zero that is sharp, or has little loss, is the plasmon at 10.00 eV.", "For light polarised in the direction in which the crystal conducts best, the ε₂ of the transitions between bands is already over 1 at 0.3 eV, the lowest energy that is looked at, so no onset is given. A clear window, in which it stays under 1 just above the plasmon, is looked for only where the plasmon lies under 5 eV.", "At 633 nm, by axis, ε is −5.7 + 18i along c, 2.7 + 14i along b and 4.7 + 19i perpendicular to the bc plane. Depending on the polarisation, the reflectance runs from 44 to 59%, a contrast of 15 points.", "The absorption of a small sphere of it in water has no strong, clear peak between 0.5 and 5 eV, but rises to 77 μm² per μm³ by 5 eV. The sphere's plasmon needs ε₁ near −3.5 and a small ε₂.", "From 4.97 eV to 6.64 eV, ε₁ is negative for one polarisation and positive for another, and that is the widest of several such stretches. But to count as hyperbolic it has to be larger in size than ε₂ in both, and no such range is 0.05 eV wide. Within that stretch it comes nearest at 6.16 eV, where ε is −0.56 + 3.8i at 3° from c and 0.64 + 3.6i nearly perpendicular to the bc plane."]}, "run_times": {"this_property": ["r²SCAN single point with independent-particle optics (10 atoms, 288 k-points, 144-point k-mesh for the optics, 187 bands, k·p interpolation between the k-points): 48 s on 16 vCPUs (AMD EPYC)."]}}